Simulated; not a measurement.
{"film": "amorphous In₂O₃", "defect": "one added H", "method": "Plane-wave PAW DFT in VASP 6.6.1, with the potentials In_d, Ga_d_GW, Zn, O and H, at 450 eV, in a periodic amorphous cell of about 72 metal atoms, made self-consistent at the one k-point (¼, ¼, ¼). Each run begins with a rough one in PBEsol, which in a charged cell gives a BRMIX warning, as it starts from neutral atoms. Every run is a single point at a structure that r²SCAN relaxed in our DFT code, in a cell that a learned potential had quenched. A defect's structure is a minimum from a search about one site. It needn't be the lowest there, nor its charge the stable one. The cell has one defect for about 100 O, and a uniform background cancels any charge. Its O are matched to the perfect film's by the least movement, which also names any vacant site, and a distance from the defect is from the nearest of that site and its H. r²SCAN and LAK are meta-GGAs, and HSE06 is a screened hybrid. A shift is a core electron's binding energy, as XPS sees it, less its element's mean in the perfect cell. An initial-state shift has no hole, and is that of the depth of r²SCAN's 1s level, for the metals too. A shift with the hole comes from the cost in total energy of taking an electron from one atom's O 1s, In 3d, Ga 2p or Zn 2p shell and out of the cell, while the valence electrons relax, without spin, and the atoms and the other core electrons are held. That cost less the 1s level's depth is set against its mean over eight O, or two atoms of that metal, drawn at random from the perfect cell, and the difference is added to the initial-state shift. A defect's cell is aligned with the perfect one on the levels of the half of the atoms that lie furthest from the defect. The atoms described are any hydroxyl's O, the nearest metal to any H on metal and, where electrons are trapped, the nearby metal or pair of metals whose spheres gain most s electrons in r²SCAN. Beside an H, those must also match the metals that hold the electrons in our DFT code. If that leaves no O or no metal, the most changed one is added, which is that within 4 Å whose 1s level the defect moves most, up or down. In, Ga and Zn count as bonded to O within 2.65, 2.35 and 2.5 Å, and to H within 2.45, 2.2 and 2.25, and H to O within 1.3.", "film's_making": "The film is modelled by 7 cubic, periodic and stoichiometric cells of 180 atoms, with no surface and no hydrogen of their own. A learned potential cooled each from a melt, at 30 K/ps from 1,900 to 700 K, at no pressure. Most compositions were cooled more slowly, but those like this one then tend to crystallise. 5 more of this film's cells were dropped for beginning to crystallise. r²SCAN relaxed the cells to zero pressure, though a cube keeps a shear stress of about 1 GPa, and aged them: it put a vacancy (neutral, and +2) or a proton at each O, or a hydride beside each metal atom, relaxed, undid that and relaxed again, and kept any form that was over 0.04 eV lower with no O–O or metal–metal bond. A wider search can still find lower ones. A sputtered or ALD film isn't made so, and its structure may differ.", "known_errors": "An initial-state shift can have the wrong sign beside a defect: in our first 450 or so defects, r²SCAN's hole added 0.4 to 1.0 eV at a hydroxyl, and took 0.3 to 1.0 eV from a metal with trapped electrons, 0.2 ± 0.1 from a hydride's metal and 0.1 ± 0.2 from an O beside a vacancy. Beside a charged defect that was alone, with no free carriers, the shifts would be roughly 0.2 eV higher for each positive charge and lower for each negative one, which can be 100% of them, and that isn't added. The few drawn atoms leave the zero of the shifts with a hole unsure by about 0.04 eV, or 8% of a shift of 0.5 eV. In five defects' cells, a cutoff of 600 eV or four k-points moved r²SCAN's shifts by at most 0.01 eV, or 2% of their mean size. Between gases, such shifts were within about 5% of those of PySCF with all electrons, though each metal had only two or three gases. No larger cell was tried, and no second code has repeated a film.", "lab_check": "Against hydroxyls' measured O 1s shifts in eight crystalline hydroxides and oxyhydroxides, r²SCAN's were 14% (0.16 eV) off on average, mostly too small, which passes our bar of 25%. LAK's and HSE06's were 12% off. In amorphous InGaZnO₄, ZnGa₂O₄ and ZnAl₂O₄, seven separations of O 1s from a metal's line, less the same in that metal's own oxide, were 92% (0.23 eV) off in r²SCAN, which misses that bar, though the sources themselves scatter by 0.1 to 0.3 eV. The shifts of metal–metal bonds in GaSe and InSe had the right sign and were 33% too small, but are too few for a test. No shift at a vacancy or a hydride was checked.", "series": "XPS shifts: added H atoms in amorphous In₂O₃", "cell": {"name": "cell 5, site 128", "atoms_with_no_defect": "In72 O108", "side_Å": 13.43, "film's_density_g/cm³": 6.77}, "charge": "+1", "hydrogen_is": "a hydroxyl", "atoms_within_4_Å_of_the_defect_or_described_below,_by_their_numbers_in_this_cell,_xyz_in_Å": "H 180: 0.00 0.00 0.00; O 162: 0.50 -0.28 0.80; O 100: -1.08 0.46 -1.41; In 44: 0.24 -2.38 0.88; O 172: 2.12 1.33 -0.73; In 14: -0.77 0.23 2.51; O 128: -0.43 2.15 1.61; In 8: -1.75 2.08 -0.14; O 154: -1.65 -2.25 0.00; In 34: 0.41 1.46 -2.39; O 115: -2.52 0.48 1.30; In 45: -1.43 -1.63 -2.06; In 66: 3.00 -0.47 -0.10; O 89: 2.04 -2.33 -0.34; In 6: 1.54 2.61 0.82; O 160: -0.03 3.07 -1.01; O 141: 0.44 -1.29 -2.95; O 155: -0.02 -1.89 2.99; In 59: -3.53 -1.24 0.45; O 139: 3.07 -0.93 2.12", "atoms": [{"line": "O 1s of atom 162", "is": "a hydroxyl's O", "neighbours_(and_how_many_O_each_metal_has)": "In at 2.12 Å (5 O), In at 2.19 Å (6 O); H at 0.988 Å", "from_the_defect_Å": 0.99, "in_the_perfect_film": "In at 2.06 Å (5 O), In at 2.12 Å (6 O), In at 2.35 Å (6 O)", "moved_from_there_Å": 0.26, "initial-state_shift_in_r²SCAN_eV": 0.63, "of_which_the_change_from_the_perfect_film_eV": 1.4, "shift_with_the_hole_eV": {"r²SCAN": 1.37, "LAK": 1.51, "HSE06": 1.36}}, {"line": "In 3d of atom 44", "is": "the most changed metal within 4 Å", "neighbours": "O at 2.08, 2.08, 2.12, 2.18 and 2.18 Å; nearest metal In at 3.24 Å", "from_the_defect_Å": 2.55, "in_the_perfect_film": "O at 2.06, 2.09, 2.11, 2.20 and 2.23 Å; nearest metal In at 3.10 Å", "moved_from_there_Å": 0.13, "initial-state_shift_in_r²SCAN_eV": 0.25, "of_which_the_change_from_the_perfect_film_eV": 0.23, "shift_with_the_hole_eV": {"r²SCAN": 0.29, "LAK": 0.29, "HSE06": 0.33}}], "other_atoms_within_4_Å": {"columns": "the atom (and its neighbours), its distance from the defect in Å, its initial-state shift in r²SCAN, and the change in that from the perfect film, in eV", "rows": ["O 100 (In3) 1.83 -0.07 0.16", "O 172 (In4) 2.61 0.06 0.11", "In 14 (6 O) 2.64 0.10 0.23", "O 128 (In4) 2.72 -0.22 0.05", "In 8 (6 O) 2.72 -0.38 -0.01", "O 154 (In3) 2.79 -0.07 0.01", "In 34 (5 O, was 6 O) 2.83 0.19 0.06", "O 115 (In4) 2.88 0.25 0.01", "In 45 (6 O) 2.99 0.28 0.04", "In 66 (5 O, was 6 O) 3.04 -0.01 0.07", "O 89 (In4) 3.12 0.14 0.06", "In 6 (6 O) 3.14 -0.15 0.01", "O 160 (In4) 3.23 -0.20 0.07", "O 141 (In3, was In4) 3.25 -0.10 -0.11", "O 155 (In4) 3.54 0.77 0.26", "In 59 (6 O) 3.77 -0.18 0.01", "O 139 (In4) 3.85 0.51 0.15"]}, "initial-state_shifts_in_r²SCAN_of_the_cell's_107_O_other_than_a_hydroxyl's": {"mean_change_from_the_perfect_film_of_the_10_within_4_Å_eV": 0.08, "greatest_eV": {"here": 0.77, "at_the_same_sites_in_the_perfect_film": 0.71}, "number_over_+0.8_eV": {"here": 0, "at_the_same_sites_in_the_perfect_film": 0}}, "rough_addition_to_the_shifts_beside_the_defect_if_it_were_alone,_with_no_background_or_free_carriers,_as_a_point_charge_in_the_film's_calculated_static_permittivity_eV": 0.16, "mean_seconds_for_one_hole_on_16_vCPUs,_with_the_last_two_starting_from_r²SCAN's_orbitals": {"the start in PBEsol": 234, "r²SCAN": 374, "LAK": 514, "HSE06": 2328}, "run_times": ["r²SCAN ground state, with core levels and field gradients, in VASP, 2 runs (180 to 181 atoms): 437 to 911 s each on 16 vCPUs (AMD EPYC).", "single points with a core hole in r²SCAN, then LAK, then HSE06, in VASP, 2 runs (181 atoms): 2,942 to 3,962 s each on 16 vCPUs (Intel Xeon).", "LAK ground state, with core levels and field gradients, in VASP (181 atoms): 877 s on 16 vCPUs (Intel Xeon).", "HSE06 ground state, with core levels and field gradients, in VASP (181 atoms): 2,703 s on 16 vCPUs (Intel Xeon)."]}